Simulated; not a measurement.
{"formula": "SrPtSb", "space_group": "P6_3/mmc", "property": "relaxed structure and formation energy", "method": {"name": "r²SCAN+rVV10", "program": "our DFT code"}, "notes": ["A learned potential took the relaxation's first steps, and DFT finished it. No distortion of lower symmetry was looked for, except any that an order of spins or orbitals brings, so the crystal may be unstable against one.", "The values with spin–orbit coupling rest on a further run, with no atom moved. All the others leave it out. In our tests on six compounds, our DFT code and VASP differed by 0.01 eV per atom on average in the coupling's effect on the formation energy.", "The hull is built from a list of measured and predicted phases of these elements, in the same method. Most of those were relaxed by a learned potential and then loosely by DFT, which in a few left the potential's cell as it was.", "In our tests the cohesive energies of 22 transition metals missed by 0.4 eV per atom on average, and a compound carries its elements' errors in proportion.", "The states at the Fermi level are averaged over about 0.1 eV.", "The formation energy is relative to fcc Sr (ferromagnetic in r²SCAN+rVV10, unlike the real metal; the moments lower that metal by about 8 meV per Sr atom), fcc Pt and rhombohedral Sb."], "caution": "Some of these results are doubtful; see the notes after them.", "structure": {"cell": {"a": 4.499, "c": 9.153}, "sites": [["Sr", "2a", 0, 0, 0], ["Pt", "2c", "1/3", "2/3", 0.25], ["Sb", "2d", "1/3", "2/3", 0.75]], "relaxed_in": "r²SCAN+rVV10", "before_relaxation": {"source": "a calculated one from the Alexandria database", "space_group": "P6_3/mmc", "cell": {"a": 4.54, "c": 9.304}, "sites": [["Sr", "2a", 0, 0, 0], ["Pt", "2c", "1/3", "2/3", 0.25], ["Sb", "2d", "1/3", "2/3", 0.75]]}}, "values": {"formation_energy_eV_per_atom": -1.048, "energy_above_hull_meV_per_atom": 17, "cohesive_energy_eV_per_atom": 4.67, "band_gap_eV": 0.0, "states_at_fermi_level_per_eV_per_atom": 0.8, "unenhanced_sommerfeld_coefficient_mJ_per_K2_per_mol_of_atoms": 1.89, "density_g_per_cm3": 8.37, "volume_Å3_per_atom": 26.74, "magnetic_order": "none", "formation_energy_with_spin_orbit_eV_per_atom": -1.021, "band_gap_with_spin_orbit_eV": 0.0, "states_at_fermi_level_with_spin_orbit_per_eV_per_atom": 0.79, "dimensions_of_bonding": 3, "is_polar": false, "nearest_neighbours_Å": {"Pt–Sb": 2.6, "Sr–Pt": 3.46}, "neighbours": {"Sr": "6 Pt at 3.46 Å and 6 Sb at 3.46 Å", "Pt": "3 Sb at 2.60 Å and 6 Sr at 3.46 Å", "Sb": "3 Pt at 2.60 Å and 6 Sr at 3.46 Å"}, "lowest_mixture_of_other_formulas": [{"formula": "Sr3Pt2Sb3", "space_group": "Cmcm", "share_of_atoms": 0.667, "formation_energy_eV_per_atom": -1.06, "structure_is_from": "Alexandria"}, {"formula": "SrPt2Sb2", "space_group": "P4/nmm", "share_of_atoms": 0.208, "formation_energy_eV_per_atom": -0.836, "structure_is_by_analogy": true}, {"formula": "SrPt2", "space_group": "Fd-3m", "share_of_atoms": 0.125, "formation_energy_eV_per_atom": -0.928, "structure_is_from": "the Materials Project"}], "energy_above_that_mixture_meV_per_atom": -51}, "notes_on_the_results": {"notes": ["The crystal lies 17 meV per atom above another structure of this formula, one from Alexandria in space group I4_1md. That structure has a formation energy of −1.065 eV per atom and 26.4 Å³ per atom, and is listed with 6 atoms in its primitive cell. On its own mesh of k-points, that structure's gap is zero in r²SCAN+rVV10.", "Another structure of this formula, one from the Materials Project in space group P-6m2, lies 11 meV per atom below the crystal.", "The relaxed crystal is itself among the listed phases, one built by analogy with a form of SrPtAs.", "No lower state came from starting with parallel or opposed spins."], "on_the_method": {"known_error": "On compounds with a large volume per atom in our tests, it missed measured formation enthalpies by 0.06 eV per atom and volumes by 1.7% on average. Its competing phases and elements may have used any of our builds. Put on one zero, their energies agreed within 0.13 meV per atom in nine of ten, but about one magnetic run in fifty ended in another state."}}, "run_times": {"relaxation_and_ground_state": ["The learned potential PET-MAD, first guess at the structure, which DFT may not use (6 atoms): 11 s on 4 vCPUs (Intel Xeon).", "Our DFT code, r²SCAN+rVV10 single point, 7 runs (6 atoms): from 6 s (256 k-points, light settings) to 34 s (726 k-points) on 4 vCPUs (Intel Xeon), summing to 2.1 min.", "Our DFT code, r²SCAN+rVV10 single point, 3 runs (12 atoms, 128 k-points, spin-polarised, light settings): 7 to 11 s each on 16 vCPUs (Intel Xeon), summing to 25 s.", "Our DFT code, r²SCAN+rVV10 relaxation (6 atoms, 256 k-points, 5 steps): 12 s on 4 vCPUs (Intel Xeon).", "Our DFT code, r²SCAN+rVV10 relaxation (6 atoms, 726 k-points, 5 steps): 10 s on 16 vCPUs (Intel Xeon).", "Our DFT code, r²SCAN+rVV10 single point with band energies (6 atoms, 405 k-points, bands at 128 k-points): 6 s on 16 vCPUs (Intel Xeon).", "Our DFT code, r²SCAN+rVV10 single point with density of states (6 atoms, 196 k-points, 1,568-point k-mesh for the density of states): 19 s on 4 vCPUs (Intel Xeon).", "Our DFT code, r²SCAN+rVV10+SOC single point with density of states (6 atoms, 196 k-points, 1,568-point k-mesh for the density of states): 18 s on 16 vCPUs (Intel Xeon).", "Together these used 27 vCPU-minutes."]}}